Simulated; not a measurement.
{"reaction": "[GeF₃(OH)₂]⁻ + 2 H⁺ + 2 e⁻ ⇌ [GeF₃]⁻ + 2 H₂O", "what": "Reduction of Ge(IV) with 3 × fluoride, at a net charge of −1, to Ge(II), with a proton for each electron", "ligand": {"name": "fluoride", "as_a_neutral_molecule": "HF", "SMILES_without_its_movable_protons,_and_with_its_donors_numbered": "[F-:1]"}, "about": "An equilibrium in water at 25 °C and infinite dilution, of the sort that decides what wet etches, cleans and polishes dissolve and keep in solution. A complex here has one central atom, and is given in its lowest form found, with whatever number of bound waters that has. Ions and ligands are crossed to fill series, so many of these species would really precipitate, polymerise or react further, or form too slowly to be seen, and none of that is considered.", "series": ["Reduction of M(IV) with 3 × fluoride, at a net charge of −1, to M(II), with a proton for each electron", "Reduction of Ge(IV) with 3 × L, at a net charge of −1, to Ge(II), with a proton for each electron", "Reduction of Ge(IV) with n × fluoride, at a net charge of −1, to Ge(II), with a proton for each electron", "Reduction of Ge(IV) with 3 × fluoride, at a net charge of q, to Ge(II), with a proton for each electron"], "method": {"solvent": "There are two models of the water, both inside a continuum. The fuller one gives each solute 12 explicit outer waters, beyond any that are bound to its centre. The other has no outer waters. The continuum has no hydrogen bonds, and hydrates small or highly charged ions too weakly, so without outer waters a reaction that neutralises charge is often too favourable by many powers of ten.", "structures": "The learned potential OrbMol-v2, with a cheap continuum and corrections from DFT, searched the number of bound waters, the donors, the protons' places, the shape and the conformation. The lowest forms were then relaxed in B3LYP-D4 by PySCF, in C-PCM water with SMD's radii, with def2-SVP on H to F, def2-TZVP on heavier atoms (less the main groups' f functions), and diffuse functions on N, chalcogens and halogens. They were ranked by their free energy in ωB97M-V, the main method, less 8 kJ/mol for each bound water, which is our estimate of its gain from outer waters. The lowest was given outer waters, as were any close second and any likely form with one or two more bound waters, which may last only among outer ones. The lowest of those was then taken, by that method and the potential's vibrations, or by DFT's own where those were in doubt. It's used in every method. The model with no outer waters uses the form from which that cluster was begun, which needn't be its own lowest. Except under its clusters, a species is described below as it is with no outer waters.", "outer_waters": "The learned potential searched about 250 arrangements of the outer waters on that form, and B3LYP-D4 relaxed the whole of the likeliest cluster in which the solute keeps its protons and ligands. Its vibrations are from one-sided differences of DFT's forces, less the potential's estimate of their anharmonic error. A solute X has the chemical potential of X(H₂O)₁₂, less that of (H₂O)₁₂ at a twelfth of the liquid's concentration. One minimum so stands for the liquid's many arrangements. Bound waters may come off as it relaxes, which leaves more than 12 outer ones, and those further ones are subtracted at water's own chemical potential. The solute's conformation isn't searched again among the waters, so it may keep an inner hydrogen bond that they would really open. A free ligand, or an ion with only water's ligands, usually has the mean of two or three independent searches. Any CCSD(T) value with outer waters is ωB97M-V's, plus what CCSD(T) changes in the reaction without them, in which each proton is for this counted as H₃O⁺ less H₂O. There is none if a species has another form among the waters.", "free_energies": "All methods share the terms for nuclear motion: a rigid rotor with B3LYP-D4's unscaled harmonic vibrations, from differences of its forces, with Grimme's free-rotor entropy for modes under about 100 cm⁻¹. Small imaginary wavenumbers, which waters' nearly free turns often give, count as real. The terms include the spin's multiplicity and the symmetry number, which for a complex and its clusters is that of its donors on the nearest ideal polyhedron, halved if it's chiral and its ligand isn't. A linear complex has the whole molecule's, if that is larger. Other forms, conformers and orbital degeneracy aren't counted. Solutes are at 1 mol/L, and water is the pure liquid.", "energies": "Final energies are single points by PySCF, in the def2-TZVPD basis with density fitting, in SMD's continuum of water at 25 °C, with SMD18's radii for Br and I and at least 2 Å for each metal. Elements past Kr have def2's scalar-relativistic core potentials, and there is no other relativity, no spin–orbit coupling and no counterpoise correction. The second continuum is C-PCM, with 1.2 times the van der Waals radii (1.32 Å for H, and at least 2.4 Å for metals) and no surface tensions. The values in a vacuum are on the same structures. There most ions with two or more negative charges don't bind their last electrons, which only the basis holds in. CCSD(T) is a composite estimate of its basis limit in a vacuum, with ωB97M-V's solvation energy added: Hartree–Fock in quadruple zeta, MP2's correlation extrapolated from triple and quadruple zeta (both by PySCF), and Psi4's DLPNO-CCSD(T) less its local MP2 in triple zeta, with its normal cut-offs, but for a tight one on pairs and looser ones on triples. The bases are jun-cc-pV(n+d)Z for H, B to F and Al to Cl, cc-pwCVnZ for the d block, and aug-cc-pwCVnZ less its highest diffuse shell for the heavier p block, with core potentials from Cu on. The d block's outer cores and the heavier p block's d shells are correlated, and other cores are frozen. On 14 small reactions of ours, the local approximation was 0.014 eV (0.6% of their mean size) from canonical CCSD(T) on average, and at most 0.04 eV (3%), and bound every complex a little too weakly.", "water": "With outer waters, a water molecule's chemical potential is the step from (H₂O)₁₂ to (H₂O)₁₃, by the means of about 16 searches of each. Without them, it's that of one molecule in the continuum, at 55.34 mol/L.", "electrons": "The electron is at the standard hydrogen electrode, with H₂ gas at 1 bar calculated in the same method.", "properties": "Charges, spins and Wiberg's bond orders are of ωB97M-V's orbitals in SMD, in intrinsic atomic orbitals that are built on the free atoms' Hartree–Fock orbitals. The frontier levels are that calculation's too, where the lowest empty one is often a diffuse state, and the dipole is about the centre of mass.", "tests": "Of 464 species that were searched again with twice the starts, 13 came out over 14 kJ/mol lower with outer waters, which is 2.5 powers of ten in a constant, and 13 as much higher. The largest fall was 25 kJ/mol. Of 925 searches of outer waters on ions that had several, 1 ended over 25 kJ/mol above their middle one, or the lower of two. Such a stray is left out, but wouldn't be noticed in a complex with a ligand, which nearly always has only one. In 189 reactions with no outer waters, ωB97M-V/def2-QZVPPD was 2.9 kJ/mol from the main method on average (4.2% of their free energies' mean size). In 189 reactions with no outer waters, ωB97M-V by Psi4 was 0.9 kJ/mol from the main method on average (1.3% of their free energies' mean size).", "runs": "The runs below include those on rival forms, whose warnings needn't apply to the forms that are used."}, "results": [{"model": "with 12 outer waters", "equation": "[GeF₃(OH)₂]⁻ + 2 H⁺ + 2 e⁻ ⇌ [GeF₃]⁻ + 2 H₂O", "known_error": "Against 76 potentials that were measured, or follow from measured constants, ωB97M-V's values with 12 outer waters were 0.20 V off on average (34% of their mean size), with a mean error of +0.12. The other methods' average misses were: PBE0-D3(BJ) 0.19, r²SCAN-D4 0.31, CCSD(T) 0.08 (on 12). Between like-charged cases that differ only in the ion or the ligand, the 104 changes were off by 35% of their measured mean size, and 96% of the 83 of 0.2 V or more had the right sign. Within one oxidation state, the 46 changes were off by 14% of their measured mean size, and 100% of the 35 of 0.2 V or more had the right sign. The check of ωB97M-V, whose marks were 0.3 V, 50% and 85%, was passed. For the 6 with this case's charges, the mean error was +0.17, with a standard deviation of 0.39. Too few have this ion or this ligand to give an error for those.", "scatter": "Independent searches of one solute's outer waters scatter by about 6 kJ/mol, which here is a standard deviation of about 0.04 in the value.", "standard potential against the hydrogen electrode, in V": {"ωB97M-V": -0.13, "PBE0-D3(BJ)": -0.09, "r²SCAN-D4": -0.25, "CCSD(T)": -0.09}, "agreement": "The 4 methods agree in sign, and span 0.16, or 123% of ωB97M-V's value. They share the structures and the model of the water, whose errors aren't in that spread."}, {"model": "with no outer waters", "equation": "[GeF₃(OH)₂]⁻ + 2 H⁺ + 2 e⁻ ⇌ [GeF₃]⁻ + 2 H₂O", "known_error": "Against 76 potentials that were measured, or follow from measured constants, ωB97M-V's values with no outer waters were 0.47 V off on average (83% of their mean size), with a mean error of +0.43. The other methods' average misses were: PBE0-D3(BJ) 0.36, r²SCAN-D4 0.27, LC-ωPBE-D3(BJ) 0.44, CCSD(T) 0.29 (on 12). Between like-charged cases that differ only in the ion or the ligand, the 104 changes were off by 29% of their measured mean size, and 99% of the 83 of 0.2 V or more had the right sign. Within one oxidation state, the 46 changes were off by 18% of their measured mean size, and 100% of the 35 of 0.2 V or more had the right sign. The check of ωB97M-V, whose marks were 0.3 V, 50% and 85%, was missed. For the 6 with this case's charges, the mean error was +0.29, with a standard deviation of 0.45. Too few have this ion or this ligand to give an error for those.", "standard potential against the hydrogen electrode, in V": {"ωB97M-V": -0.05, "PBE0-D3(BJ)": -0.05, "r²SCAN-D4": -0.2, "LC-ωPBE-D3(BJ)": -0.14, "CCSD(T)": -0.01}, "agreement": "The 5 methods agree in sign, and span 0.19. They share the structures and the model of the water, whose errors aren't in that spread.", "in_another_continuum": {"ωB97M-V in C-PCM": -0.06}}], "change_per_unit_of_pH_V": -0.059, "free_energy's_parts_kJ_per_mol, with H₂ as the reductant": {"ωB97M-V energy in a vacuum": 70.2, "ωB97M-V SMD solvation": -49.6, "B3LYP-D4 nuclear motion, with spin and symmetry": -10.7, "total with no outer waters": 10.0, "ωB97M-V change to the model with outer waters": 15.9, "total with 12 outer waters": 25.9}, "species": [{"species": "[GeF₃(OH)₂]⁻", "spin": "singlet", "coordination_number": 5, "shape": "trigonal bipyramidal", "opposite_each_other": ["F and F"], "bonds_to_the_centre": [{"donor": "F", "B3LYP-D4_lengths_Å": [1.787, 1.828, 1.856], "ωB97M-V_bond_orders": [0.58, 0.51, 0.49]}, {"donor": "OH", "B3LYP-D4_lengths_Å": [1.793, 1.793], "ωB97M-V_bond_orders": [0.74, 0.74]}], "ωB97M-V_charges_e": {"Ge": 1.85, "F, on average": -0.63, "OH, on average": -0.48}, "most_positive_proton": {"on": "O", "ωB97M-V_charge_e": 0.408, "B3LYP-D4_bond_length_Å": 0.971}, "ωB97M-V_levels_eV": {"highest filled": -11.486, "lowest empty": 0.697}, "ωB97M-V_dipole_D": 4.01, "ωB97M-V_SMD_solvation_energy_kJ_per_mol": -253.1, "CCSD_T1_diagnostic": 0.0134, "B3LYP-D4_zero_point_energy_kJ_per_mol": 89.1, "symmetry_number": 2, "searched": {"relaxations by the learned potential": 352, "constitutions ranked by DFT": 7, "forms that DFT began to relax": 11}, "other_forms": [{"form": "[GeF₃(OH)₂(H₂O)]⁻", "spin": "singlet", "shape": "octahedral", "donors": {"F": 3, "OH": 2, "H₂O": 1}, "free_energy_above_it_with_no_outer_waters_kJ_per_mol": {"ωB97M-V": 24.1, "PBE0-D3(BJ)": 29.9, "r²SCAN-D4": 21.6, "LC-ωPBE-D3(BJ)": 30.9}}], "B3LYP-D4_harmonic_wavenumbers_cm⁻¹": "130 135 270 274 286 298 306 368 385 462 554 605 656 687 946 969 3782 3784", "B3LYP-D4_atoms_Å": "Ge 0.000 0.000 0.000; F 1.669 0.712 0.390; F -1.611 -0.762 -0.408; F 0.819 -1.446 -0.657; O -0.444 -0.019 1.737; O -0.352 1.336 -1.143; H 0.287 0.346 2.262; H 0.398 1.951 -1.164", "forms_compared_with_outer_waters": {"about": "Each is from its own search, and as DFT left it. Their free energies are by ωB97M-V and the learned potential's vibrations, and are unsure by about 10 kJ/mol. ", "forms": [{"form": "[GeF₃(OH)₂]⁻", "spin": "singlet", "shape": "trigonal bipyramidal", "donors": {"F": 3, "OH": 2}, "free_energy_kJ_per_mol": 0}, {"form": "[GeF₃(OH)₂(H₂O)]⁻", "spin": "singlet", "shape": "octahedral", "donors": {"F": 3, "OH": 2, "H₂O": 1}, "free_energy_kJ_per_mol": 3}]}, "its_clusters_with_outer_waters": [{"hydrogen_bonds_given_to_the_outer_waters": 2, "hydrogen_bonds_taken_from_them": 5, "ωB97M-V_charge_on_them_e": -0.11, "B3LYP-D4_bonds_to_the_centre_Å": {"F": [1.779, 1.861, 1.869], "OH": [1.774, 1.781]}, "ωB97M-V_chemical_potential_less_that_with_no_outer_waters_kJ_per_mol": 8.7}], "the_first_cluster's_B3LYP-D4_atoms_Å": "Ge 0.000 0.000 0.000; F 1.797 0.217 -0.434; F -1.814 -0.289 0.344; F -0.062 -1.373 -1.129; O 0.345 -0.369 1.707; O -0.432 1.598 -0.638; H 1.307 -0.476 1.926; H 0.338 2.201 -0.808; O 2.922 -0.623 2.593; H 2.887 -0.496 3.553; H 3.282 0.222 2.232; O -2.760 1.683 2.134; H -1.880 1.902 2.524; H -2.548 0.998 1.470; O -0.202 1.986 3.147; H 0.023 1.127 2.726; H 0.388 2.631 2.697; O 1.628 3.621 1.767; H 2.353 2.950 1.650; H 2.030 4.359 2.250; O 3.409 1.671 1.198; H 4.205 2.035 0.734; H 2.880 1.223 0.504; O 5.479 2.746 -0.226; H 5.878 3.509 0.218; H 4.924 3.129 -0.953; O -2.487 3.202 -1.522; H -3.008 3.447 -0.720; H -1.836 2.538 -1.198; O -0.673 5.193 -1.932; H -1.390 4.510 -1.836; H -0.618 5.371 -2.883; O 1.356 3.611 -0.985; H 1.434 3.797 -0.020; H 0.685 4.248 -1.336; O 3.797 3.623 -2.185; H 2.899 3.662 -1.766; H 3.967 4.522 -2.504; O -3.864 3.782 0.813; H -3.457 3.046 1.343; H -3.524 4.597 1.211; O -2.557 -2.214 2.180; H -2.272 -1.539 1.532; H -1.980 -2.067 2.944"}, {"species": "[GeF₃]⁻", "spin": "singlet", "coordination_number": 3, "shape": "trigonal pyramidal", "bonds_to_the_centre": [{"donor": "F", "B3LYP-D4_lengths_Å": [1.873, 1.874, 1.874], "ωB97M-V_bond_orders": [0.57, 0.57, 0.57]}], "ωB97M-V_charges_e": {"Ge": 0.96, "F, on average": -0.65}, "ωB97M-V_levels_eV": {"highest filled": -9.183, "lowest empty": 1.457}, "ωB97M-V_dipole_D": 4.05, "ωB97M-V_SMD_solvation_energy_kJ_per_mol": -241.1, "CCSD_T1_diagnostic": 0.0157, "B3LYP-D4_zero_point_energy_kJ_per_mol": 12.3, "B3LYP-D4_symmetric_stretch_of_the_bonds_to_the_centre_cm⁻¹": 506, "symmetry_number": 3, "searched": {"relaxations by the learned potential": 176, "constitutions ranked by DFT": 3, "forms that DFT began to relax": 7}, "B3LYP-D4_harmonic_wavenumbers_cm⁻¹": "199 200 255 452 452 506", "B3LYP-D4_atoms_Å": "Ge 0.000 0.000 0.000; F 1.451 0.442 1.100; F -0.389 -1.535 1.002; F 1.094 -0.959 -1.180", "its_clusters_with_outer_waters": [{"hydrogen_bonds_given_to_the_outer_waters": 0, "hydrogen_bonds_taken_from_them": 5, "ωB97M-V_charge_on_them_e": -0.25, "B3LYP-D4_bonds_to_the_centre_Å": {"F": [1.876, 1.894, 1.898]}, "ωB97M-V_chemical_potential_less_that_with_no_outer_waters_kJ_per_mol": 6.6}], "the_first_cluster's_B3LYP-D4_atoms_Å": "Ge 0.000 0.000 0.000; F 1.693 0.642 0.492; F 0.166 -1.496 1.149; F 0.752 -0.988 -1.435; O 1.902 -1.722 3.317; H 1.202 -1.609 2.643; H 2.679 -1.277 2.901; O 3.825 -0.403 1.823; H 4.188 -1.122 1.240; H 3.104 0.005 1.298; O 4.193 -4.913 1.215; H 3.559 -4.747 1.948; H 4.482 -4.016 0.925; O 7.271 -1.687 -0.649; H 7.231 -1.245 -1.511; H 7.585 -0.991 -0.016; O 0.232 -4.285 1.088; H 0.149 -3.313 1.026; H 0.833 -4.420 1.855; O 2.184 -5.090 -0.734; H 1.421 -4.828 -0.166; H 2.932 -5.138 -0.094; O 8.081 0.129 1.221; H 7.292 0.612 1.577; H 8.669 0.821 0.881; O 5.860 1.355 2.243; H 5.644 2.165 1.758; H 5.094 0.744 2.078; O 4.764 -2.380 0.238; H 4.145 -2.411 -0.536; H 5.655 -2.147 -0.125; O 2.930 -2.647 -1.774; H 2.172 -2.045 -1.627; H 2.610 -3.534 -1.472; O 2.189 -4.398 3.101; H 2.114 -4.828 3.966; H 2.134 -3.419 3.274; O 0.041 -0.766 -4.093; H 0.300 -0.848 -3.153; H 0.686 -1.308 -4.570"}], "run_times": ["a search by a learned potential (OrbMol-v2, with a cheap continuum), with single points by B3LYP-D4 in C-PCM water in PySCF, 2 runs (3 to 8 atoms): 18 to 65 s each on 8 vCPUs (AMD EPYC).", "relaxation of the likeliest forms by B3LYP-D4 in C-PCM water, in PySCF, 3 runs (3 to 8 atoms): 17 to 126 s each on 4 vCPUs (AMD EPYC).", "a search by a learned potential (OrbMol-v2, with a cheap continuum), with single points and forces by B3LYP-D4 in C-PCM water in PySCF, 2 runs (7 to 11 atoms): 61 to 87 s each on 8 vCPUs (AMD EPYC, Intel Xeon).", "relaxation of the likeliest forms by B3LYP-D4 in C-PCM water, in PySCF (11 atoms): 195 s on 8 vCPUs (Intel Xeon).", "vibrations by B3LYP-D4 in C-PCM water, in PySCF, 5 runs (2 to 11 atoms): 5 to 252 s each on 4 vCPUs (AMD EPYC).", "def2-TZVPD single points in PySCF, in four functionals in SMD water, and in ωB97M-V also in C-PCM and a vacuum, 10 runs (2 to 11 atoms): 5 to 182 s each on 4 vCPUs (AMD EPYC, Intel Xeon).", "a search for forms with more bound waters by a learned potential (OrbMol-v2, with a cheap continuum), with single points by B3LYP-D4 in C-PCM water in PySCF, 2 runs (7 to 11 atoms): 24 to 42 s each on 8 vCPUs (AMD EPYC, Intel Xeon).", "a search of outer waters by a learned potential (OrbMol-v2, with a cheap continuum), 3 runs (40 to 47 atoms): 382 to 969 s each on 32 vCPUs (AMD EPYC, Intel Xeon).", "relaxation with outer waters by B3LYP-D4 in C-PCM water, in PySCF, 3 runs (40 to 47 atoms): 256 to 1,026 s each on 16 vCPUs (AMD EPYC).", "def2-TZVPD single points in PySCF, in three functionals in SMD water, 3 runs (40 to 47 atoms): 505 to 777 s each on 16 vCPUs (AMD EPYC, Intel Xeon).", "vibrations with outer waters by B3LYP-D4 in C-PCM water, in PySCF, 2 runs (40 to 44 atoms): 1,954 to 2,212 s each on 32 vCPUs (AMD EPYC).", "relaxation by B3LYP-D4 in C-PCM water, in PySCF (2 atoms): 17 s on 4 vCPUs (AMD EPYC)."]}